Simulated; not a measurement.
{"formula": "Na4Au2BiSb", "space_group": "Amm2", "property": "effective masses", "method": {"name": "r²SCAN+rVV10 without spin–orbit coupling or phonons, as the bare bands' conductivity masses, averaged over each edge's carriers at 300 K", "program": "The DFT code and BoltzTraP2 26.3.1", "known_error": "Without spin–orbit coupling, masses in compounds of Tl, Pb, Bi, Po or At can be far off, and in our tests on two lead chalcogenides were about four times the measured ones or more."}, "notes": ["A carrier's mass is the harmonic mean over directions.", "The distance to the next band is the least at one k-point, among the states within 0.1 eV of the edge.", "Spin–orbit coupling on its heavy atoms can change the masses markedly.", "Coordinates of k are in the reciprocal axes of the conventional cell.", "The remaining notes are on the crystal's structure and ground state.", "The ground state's two gaps alone don't show whether spin–orbit coupling has inverted the bands.", "Without spin–orbit coupling, the gap in r²SCAN+rVV10 of a compound of Pb, Bi or Po can be far wider than the real one, as it is in PbTe and Bi₂Te₃.", "With spin–orbit coupling a gap in r²SCAN+rVV10 is usually too narrow, unless the bands are inverted, so it needn't be nearer the real one than the gap without."], "caution": "Some of these results are doubtful; see the notes after them.", "structure": {"cell": {"a": 5.835, "b": 9.261, "c": 7.58}, "sites": [["Na", "4d", 0, 0.1777, 0], ["Na", "4e", 0.5, 0.1807, 0.3353], ["Au", "4c", 0.2495, 0, 0.6772], ["Bi", "2a", 0, 0, 0.3671], ["Sb", "2b", 0.5, 0, 0.9729]], "relaxed_in": "r²SCAN+rVV10", "starting_structure": "a calculated one from the Open Quantum Materials Database"}, "values": {"electron_mass_mₑ": 0.24, "electron_masses_by_direction_mₑ": {"along a": 0.1, "along b": 0.58, "along c": 1.1}, "electron_density_of_states_mass_mₑ": 0.58, "effective_density_of_conduction_states_at_300_K_per_cm3": 1.1e+19, "conduction_bottom_at": "Γ", "distance_to_the_next_conduction_band_eV": 0.14, "hole_mass_mₑ": 0.3, "hole_masses_by_direction_mₑ": {"along a": 0.12, "along c": 1.2, "along b": 1.5}, "hole_density_of_states_mass_mₑ": 1.3, "effective_density_of_valence_states_at_300_K_per_cm3": 3.7e+19, "valence_top_at": "zone-boundary point k = (0, 1, 0)", "distance_to_the_next_valence_band_eV": 0.11}, "ground_state": {"method": "r²SCAN+rVV10", "program": "dft", "energy_above_hull_meV_per_atom": 2, "magnetic_order": "none"}, "notes_on_the_results": {"notes": ["Spin–orbit coupling may invert these bands, which would make these masses false."]}, "run_times": {"this_property": ["r²SCAN+rVV10 single point with band energies, 2 runs (8 atoms, 120 k-points): 20 s (bands at 1 k-point) and 32 s (bands at 48 k-points) on 4 vCPUs (Intel Xeon).", "r²SCAN+rVV10 single point with band energies, 5 runs (8 atoms, 120 k-points): from 20 s (bands at 236 k-points) to 31 s (bands at 252 k-points) on 16 vCPUs (Intel Xeon), summing to 2.1 min.", "BoltzTraP2, band interpolation and Boltzmann transport (8 atoms, 4 bands, 759 irreducible k-points): 21 s on 4 vCPUs (Intel Xeon).", "Together these used 39 vCPU-minutes."]}}